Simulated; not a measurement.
{"formula": "Ce2Ir2Pb", "space_group": "P4/mbm", "property": "Bader charges", "method": {"name": "r²SCAN, with Bader's analysis of the density", "program": "our DFT code", "known_error": "In our tests on over 100 crystals, our DFT code's and VASP's mean charges of an element differed by 0.01 e in the median, and by about 0.3 e at most, in perchlorates, where our DFT code's match a calculation with all the electrons."}, "notes": ["A Bader charge is not an oxidation state: in a salt it's usually smaller, and in an alloy it also counts how the atoms share the space.", "Our own script averages the atoms' charges, and gives any maximum of the density on a bond between two like atoms of a non-metal or metalloid to those atoms.", "Electrons between the atoms, as in an electride, count as an atom's unless the density has a maximum there.", "The values leave out spin–orbit coupling.", "The remaining notes are on the crystal's structure and ground state.", "r²SCAN leaves the 4f electron of trivalent Ce at the Fermi level, which can make an insulator a metal. A partly filled 4f shell has several states in r²SCAN, and a calculation can end in one that is up to 0.1 eV per atom above the lowest."], "structure": {"cell": {"a": 7.785, "c": 3.664}, "sites": [["Ce", "4g", 0.1707, 0.6707, 0], ["Ir", "4h", 0.3682, 0.8682, 0.5], ["Pb", "2b", 0, 0, 0.5]], "relaxed_in": "r²SCAN", "starting_structure": "a calculated one from the Alexandria database"}, "values": {"mean_charges_e": {"Ce": 1.44, "Ir": -1.31, "Pb": -0.26}, "mean_basin_volumes_Å3": {"Ce": 18.8, "Ir": 23.7, "Pb": 26.2}}, "ground_state": {"method": "r²SCAN", "program": "our DFT code", "energy_above_hull_meV_per_atom": 3, "magnetic_order": "none"}, "run_times": {"this_property": ["Our DFT code, r²SCAN single point with Bader charges (10 atoms, 400 k-points): 89 s on 4 vCPUs (Intel Xeon)."]}}